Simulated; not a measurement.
{"formula": "GdYBr6", "space_group": "C2", "property": "electric field gradients and quadrupole couplings", "method": {"name": "r²SCAN+rVV10", "program": "dft", "known_error": "In our tests on 74 crystals, none a known magnet or with a U, 83 quadrupole couplings lay typically 10% from the measured ones, but small ones can be far off, and in four salts with nearly degenerate d orbitals Fe's Mössbauer splittings were mostly 1.6 to 3 times too large."}, "notes": ["The gradients are for atoms at rest. Vzz is the tensor's principal value of largest size. A coupling is the size of eQVzz/h, for the isotope's tabulated quadrupole moment Q (Stone, IAEA, INDC(NDS)-0833, 2021). A site's number counts its element's sites in the structure's order.", "Spin–orbit coupling is left out, which can move the gradients at and beside Gd. In our tests it moved some heavy elements' by next to nothing, and Bi's in Bi₂Se₃ by over half.", "The gradient at Gd is less sure than the known error says: in our tests on three metals, Gd's was 0.4 to 1.6 times the measured one.", "The gradients are those of the magnetic state, whose order, uneven filling of the orbitals or slight distortion can give a site a gradient or an asymmetry that the structure's symmetry forbids. Where it makes a site's atoms differ, the largest is given. An NQR line leaves out the hyperfine field of that order, which would split it.", "The remaining notes are on the crystal's structure and ground state.", "The gap of a halide in r²SCAN+rVV10 is typically 25 to 35% too narrow, by our tests.", "r²SCAN+rVV10 can choose the wrong magnetic order, or give one to a crystal that really has none."], "caution": "The crystal's structure or ground state is in some doubt; see the notes after the results.", "structure": {"cell": {"a": 7.129, "b": 12.315, "c": 6.783, "beta": 110.45}, "sites": [["Gd", "2a", 0, 0, 0], ["Y", "2a", 0, 0.6672, 0], ["Br", "4c", 0.2413, 0.6605, 0.7522], ["Br", "4c", 0.2306, 0.832, 0.2548], ["Br", "4c", 0.2457, 0.0086, 0.7515]], "relaxed_in": "r²SCAN+rVV10", "starting_structure": "a calculated one from the Open Quantum Materials Database"}, "values": {"sites": {"Gd": {"Vzz_1e21_V_per_m2": 2.02, "asymmetry": 0.28, "isotope": "155Gd", "quadrupole_coupling_size_MHz": 62.0, "highest_NQR_line_MHz": 31.4}, "Y": {"Vzz_1e21_V_per_m2": 0.57, "asymmetry": 0.13}, "Br1": {"Vzz_1e21_V_per_m2": -9.29, "asymmetry": 0.24, "Vzz_axis": "at 89° to its shortest bond (to Y)", "isotope": "79Br", "quadrupole_coupling_size_MHz": 69.3, "highest_NQR_line_MHz": 35.0}, "Br2": {"Vzz_1e21_V_per_m2": -9.5, "asymmetry": 0.2, "Vzz_axis": "at 89° to its shortest bond (to Y)", "isotope": "79Br", "quadrupole_coupling_size_MHz": 70.9, "highest_NQR_line_MHz": 35.7}, "Br3": {"Vzz_1e21_V_per_m2": -9.32, "asymmetry": 0.21, "Vzz_axis": "at 89° to its shortest bond (to Y)", "isotope": "79Br", "quadrupole_coupling_size_MHz": 69.6, "highest_NQR_line_MHz": 35.0}}}, "ground_state": {"method": "r²SCAN+rVV10", "program": "dft", "energy_above_hull_meV_per_atom": 14, "magnetic_order": "ferromagnetic", "kind_of_order_is_decided_in_this_method": false}, "notes_on_the_results": {"notes": ["By Löwdin's projections, Br1's p orbital along the axis of Vzz holds 1.85 electrons, and the two across it 1.76 each on average; Br2's p orbital along the axis of Vzz holds 1.85 electrons, and the two across it 1.76 each on average; Br3's p orbital along the axis of Vzz holds 1.85 electrons, and the two across it 1.76 each on average. These counts move charge from anions to cations, so they compare only between sites with like neighbours, and to about 0.03 electron. In our tests an imbalance of under 0.2 electron followed the gradient poorly.", "The remaining notes are on the crystal's structure and ground state.", "The magnetic order is undecided, since the lowest states are too close to rank with confidence.", "The gap depends on the order: in r²SCAN+rVV10 and on the same k-points, another state, with opposed spins and no net moment, has a gap that is 0.05 eV wider."]}, "run_times": {"this_property": ["r²SCAN+rVV10 single point with electric field gradients (8 atoms, 160 k-points, spin-polarised): 50 s on 16 vCPUs (Intel Xeon).", "r²SCAN+rVV10 single point (8 atoms, 160 k-points, spin-polarised): 54 s on 16 vCPUs (Intel Xeon).", "Together these used 28 vCPU-minutes."]}}